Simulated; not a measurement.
{"series": "recombinative desorption, as the cover of the other sites changes (reaction: Cl* + H* → HCl(g); crystal: Si₀.₅Ge₀.₅; face: (001)-2×1; strain: that of growth on Si; at neighbouring atoms of two dimers in one row (Si–Cl and Si–H))", "what_changes": "the cover of the other sites", "about": "These values are gathered from the members' own records, and the series may have further members that aren't given here. A pair of members is compared in the methods that have both. The methods disagree on it if two put it in opposite orders, each by more than any stated margin, and it's otherwise too close to tell if one is within that margin. Signs are counted likewise. A percentage is null where the mean size is within the margin. Agreement between methods doesn't show that they're right.", "quantities": [{"quantity": "the barrier from the lowest earlier minimum on the surface to the saddle, in eV", "methods_and_checks": [{"for": ["H"], "about": "Plane-wave PAW DFT on slabs in the DFT code, with no zero-point terms. A learned potential proposed the structures, r²SCAN+rVV10 converged them, and any other method is a single point on those. This sort of step missed our check against measurements. Against 6 measured barriers to the desorption of H₂ from Si, Ge and diamond, and of HCl and HBr from Ge, with zero-point terms added and the lowest of our mechanisms for each, r²SCAN+rVV10 was off by 0.33 eV on average (15% of their mean size), and too high in 4. On the same structures the error was 0.34 eV (15%) in HSE06-D3(BJ), 0.43 eV (19%) in rev-vdW-DF2, 0.49 eV (21%) in RPBE. Of 8 differences over 0.3 eV between those cases, r²SCAN+rVV10 had the right sign in 8, and was off by 0.63 eV (39%) on average. Most of the references rest on desorption peaks with an assumed prefactor, and are uncertain by about 15%. The largest misses, on diamond, are each for one mechanism. RPBE has no dispersion term, so can put a state that dispersion binds, as it does a large adsorbed molecule, far too high. The methods' agreement is therefore also counted without it. A value “on a cluster” is a hybrid's on the slab, corrected to the named method on a cluster that is cut from it, and so isn't independent of that hybrid's."}, {"for": ["none"], "about": "Plane-wave PAW DFT on slabs in the DFT code, with no zero-point terms. A learned potential proposed the structures, r²SCAN+rVV10 converged them, and any other method is a single point on those. This sort of step missed our check against measurements. Against 6 measured barriers to the desorption of H₂ from Si, Ge and diamond, and of HCl and HBr from Ge, with zero-point terms added and the lowest of our mechanisms for each, r²SCAN+rVV10 was off by 0.33 eV on average (15% of their mean size), and too high in 4. On the same structures the error was 0.34 eV (15%) in HSE06-D3(BJ), 0.43 eV (19%) in rev-vdW-DF2, 0.49 eV (21%) in RPBE. Of 8 differences over 0.3 eV between those cases, r²SCAN+rVV10 had the right sign in 8, and was off by 0.63 eV (39%) on average. Most of the references rest on desorption peaks with an assumed prefactor, and are uncertain by about 15%. The largest misses, on diamond, are each for one mechanism. RPBE has no dispersion term, so can put a state that dispersion binds, as it does a large adsorbed molecule, far too high. The methods' agreement is therefore also counted without it."}], "members": [{"member": "H", "note": "Its own record lists a doubt. Its saddle is very loose, or another motion's.", "r²SCAN+rVV10": 3.12, "HSE06-D3(BJ)": 3.03, "rev-vdW-DF2": 2.79, "RPBE": 2.67, "ωB97M-V on a cluster": 3.34}, {"member": "none", "note": "Its own record lists a doubt. Its saddle is very loose, or another motion's.", "r²SCAN+rVV10": 2.31, "HSE06-D3(BJ)": 2.2, "rev-vdW-DF2": 2.1, "RPBE": 2.07}], "agreement": {"margin": 0.03, "all methods but RPBE and ωB97M-V on a cluster": {"on_each_member's_sign": {"agree": 2, "disagree": 0}, "on_each_pair's_order": {"agree": 1, "disagree": 0}}, "all methods": {"on_each_member's_sign": {"agree": 2, "disagree": 0}, "on_each_pair's_order": {"agree": 1, "disagree": 0}}, "HSE06-D3(BJ) against r²SCAN+rVV10": {"on_each_member's_sign": {"agree": 2, "disagree": 0}, "on_each_pair's_order": {"agree": 1, "disagree": 0}, "mean_difference": -0.1, "mean_absolute_difference_as_percent_of_the_mean_size": 3.7, "mean_absolute_difference_in_changes_between_members_as_percent_of_their_mean_size": 2.5}, "rev-vdW-DF2 against r²SCAN+rVV10": {"on_each_member's_sign": {"agree": 2, "disagree": 0}, "on_each_pair's_order": {"agree": 1, "disagree": 0}, "mean_difference": -0.27, "mean_absolute_difference_as_percent_of_the_mean_size": 9.9, "mean_absolute_difference_in_changes_between_members_as_percent_of_their_mean_size": 14.8}, "RPBE against r²SCAN+rVV10": {"on_each_member's_sign": {"agree": 2, "disagree": 0}, "on_each_pair's_order": {"agree": 1, "disagree": 0}, "mean_difference": -0.345, "mean_absolute_difference_as_percent_of_the_mean_size": 12.7, "mean_absolute_difference_in_changes_between_members_as_percent_of_their_mean_size": 25.9}}}, {"quantity": "the largest rise on the whole way from the reactants to the products, any desorption included, in eV", "methods_and_checks": [{"for": ["H"], "about": "Plane-wave PAW DFT on slabs in the DFT code, with no zero-point terms. A learned potential proposed the structures, r²SCAN+rVV10 converged them, and any other method is a single point on those. This sort of step missed our check against measurements. Against 6 measured barriers to the desorption of H₂ from Si, Ge and diamond, and of HCl and HBr from Ge, with zero-point terms added and the lowest of our mechanisms for each, r²SCAN+rVV10 was off by 0.33 eV on average (15% of their mean size), and too high in 4. On the same structures the error was 0.34 eV (15%) in HSE06-D3(BJ), 0.43 eV (19%) in rev-vdW-DF2, 0.49 eV (21%) in RPBE. Of 8 differences over 0.3 eV between those cases, r²SCAN+rVV10 had the right sign in 8, and was off by 0.63 eV (39%) on average. Most of the references rest on desorption peaks with an assumed prefactor, and are uncertain by about 15%. The largest misses, on diamond, are each for one mechanism. RPBE has no dispersion term, so can put a state that dispersion binds, as it does a large adsorbed molecule, far too high. The methods' agreement is therefore also counted without it. A value “on a cluster” is a hybrid's on the slab, corrected to the named method on a cluster that is cut from it, and so isn't independent of that hybrid's."}, {"for": ["none"], "about": "Plane-wave PAW DFT on slabs in the DFT code, with no zero-point terms. A learned potential proposed the structures, r²SCAN+rVV10 converged them, and any other method is a single point on those. This sort of step missed our check against measurements. Against 6 measured barriers to the desorption of H₂ from Si, Ge and diamond, and of HCl and HBr from Ge, with zero-point terms added and the lowest of our mechanisms for each, r²SCAN+rVV10 was off by 0.33 eV on average (15% of their mean size), and too high in 4. On the same structures the error was 0.34 eV (15%) in HSE06-D3(BJ), 0.43 eV (19%) in rev-vdW-DF2, 0.49 eV (21%) in RPBE. Of 8 differences over 0.3 eV between those cases, r²SCAN+rVV10 had the right sign in 8, and was off by 0.63 eV (39%) on average. Most of the references rest on desorption peaks with an assumed prefactor, and are uncertain by about 15%. The largest misses, on diamond, are each for one mechanism. RPBE has no dispersion term, so can put a state that dispersion binds, as it does a large adsorbed molecule, far too high. The methods' agreement is therefore also counted without it."}], "members": [{"member": "H", "note": "Its own record lists a doubt.", "r²SCAN+rVV10": 3.23, "HSE06-D3(BJ)": 3.22, "rev-vdW-DF2": 3.15, "RPBE": 2.83}, {"member": "none", "note": "Its own record lists a doubt.", "r²SCAN+rVV10": 2.65, "HSE06-D3(BJ)": 2.56, "rev-vdW-DF2": 2.38, "RPBE": 2.07}], "agreement": {"margin": 0.03, "all methods but RPBE": {"on_each_member's_sign": {"agree": 2, "disagree": 0}, "on_each_pair's_order": {"agree": 1, "disagree": 0}}, "all methods": {"on_each_member's_sign": {"agree": 2, "disagree": 0}, "on_each_pair's_order": {"agree": 1, "disagree": 0}}, "HSE06-D3(BJ) against r²SCAN+rVV10": {"on_each_member's_sign": {"agree": 2, "disagree": 0}, "on_each_pair's_order": {"agree": 1, "disagree": 0}, "mean_difference": -0.05, "mean_absolute_difference_as_percent_of_the_mean_size": 1.7, "mean_absolute_difference_in_changes_between_members_as_percent_of_their_mean_size": 13.8}, "rev-vdW-DF2 against r²SCAN+rVV10": {"on_each_member's_sign": {"agree": 2, "disagree": 0}, "on_each_pair's_order": {"agree": 1, "disagree": 0}, "mean_difference": -0.175, "mean_absolute_difference_as_percent_of_the_mean_size": 6.0, "mean_absolute_difference_in_changes_between_members_as_percent_of_their_mean_size": 32.8}, "RPBE against r²SCAN+rVV10": {"on_each_member's_sign": {"agree": 2, "disagree": 0}, "on_each_pair's_order": {"agree": 1, "disagree": 0}, "mean_difference": -0.49, "mean_absolute_difference_as_percent_of_the_mean_size": 16.7, "mean_absolute_difference_in_changes_between_members_as_percent_of_their_mean_size": 31.0}}}, {"quantity": "the reaction energy, in eV", "methods_and_checks": [{"for": ["H"], "about": "Plane-wave PAW DFT on slabs in the DFT code, with no zero-point terms. A learned potential proposed the structures, r²SCAN+rVV10 converged them, and any other method is a single point on those. This sort of step missed our check against measurements. Against 6 measured barriers to the desorption of H₂ from Si, Ge and diamond, and of HCl and HBr from Ge, with zero-point terms added and the lowest of our mechanisms for each, r²SCAN+rVV10 was off by 0.33 eV on average (15% of their mean size), and too high in 4. On the same structures the error was 0.34 eV (15%) in HSE06-D3(BJ), 0.43 eV (19%) in rev-vdW-DF2, 0.49 eV (21%) in RPBE. Of 8 differences over 0.3 eV between those cases, r²SCAN+rVV10 had the right sign in 8, and was off by 0.63 eV (39%) on average. Most of the references rest on desorption peaks with an assumed prefactor, and are uncertain by about 15%. The largest misses, on diamond, are each for one mechanism. RPBE has no dispersion term, so can put a state that dispersion binds, as it does a large adsorbed molecule, far too high. The methods' agreement is therefore also counted without it. A value “on a cluster” is a hybrid's on the slab, corrected to the named method on a cluster that is cut from it, and so isn't independent of that hybrid's."}, {"for": ["none"], "about": "Plane-wave PAW DFT on slabs in the DFT code, with no zero-point terms. A learned potential proposed the structures, r²SCAN+rVV10 converged them, and any other method is a single point on those. This sort of step missed our check against measurements. Against 6 measured barriers to the desorption of H₂ from Si, Ge and diamond, and of HCl and HBr from Ge, with zero-point terms added and the lowest of our mechanisms for each, r²SCAN+rVV10 was off by 0.33 eV on average (15% of their mean size), and too high in 4. On the same structures the error was 0.34 eV (15%) in HSE06-D3(BJ), 0.43 eV (19%) in rev-vdW-DF2, 0.49 eV (21%) in RPBE. Of 8 differences over 0.3 eV between those cases, r²SCAN+rVV10 had the right sign in 8, and was off by 0.63 eV (39%) on average. Most of the references rest on desorption peaks with an assumed prefactor, and are uncertain by about 15%. The largest misses, on diamond, are each for one mechanism. RPBE has no dispersion term, so can put a state that dispersion binds, as it does a large adsorbed molecule, far too high. The methods' agreement is therefore also counted without it."}], "members": [{"member": "H", "note": "Its own record lists a doubt.", "r²SCAN+rVV10": 3.23, "HSE06-D3(BJ)": 3.22, "rev-vdW-DF2": 3.15, "RPBE": 2.8}, {"member": "none", "note": "Its own record lists a doubt.", "r²SCAN+rVV10": 2.65, "HSE06-D3(BJ)": 2.56, "rev-vdW-DF2": 2.38, "RPBE": 2.02}], "agreement": {"margin": 0.03, "all methods but RPBE": {"on_each_member's_sign": {"agree": 2, "disagree": 0}, "on_each_pair's_order": {"agree": 1, "disagree": 0}}, "all methods": {"on_each_member's_sign": {"agree": 2, "disagree": 0}, "on_each_pair's_order": {"agree": 1, "disagree": 0}}, "HSE06-D3(BJ) against r²SCAN+rVV10": {"on_each_member's_sign": {"agree": 2, "disagree": 0}, "on_each_pair's_order": {"agree": 1, "disagree": 0}, "mean_difference": -0.05, "mean_absolute_difference_as_percent_of_the_mean_size": 1.7, "mean_absolute_difference_in_changes_between_members_as_percent_of_their_mean_size": 13.8}, "rev-vdW-DF2 against r²SCAN+rVV10": {"on_each_member's_sign": {"agree": 2, "disagree": 0}, "on_each_pair's_order": {"agree": 1, "disagree": 0}, "mean_difference": -0.175, "mean_absolute_difference_as_percent_of_the_mean_size": 6.0, "mean_absolute_difference_in_changes_between_members_as_percent_of_their_mean_size": 32.8}, "RPBE against r²SCAN+rVV10": {"on_each_member's_sign": {"agree": 2, "disagree": 0}, "on_each_pair's_order": {"agree": 1, "disagree": 0}, "mean_difference": -0.53, "mean_absolute_difference_as_percent_of_the_mean_size": 18.0, "mean_absolute_difference_in_changes_between_members_as_percent_of_their_mean_size": 34.5}}}]}